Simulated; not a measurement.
{"formula": "RbMnFeCl5", "space_group": "C2/c", "property": "relaxed structure and formation energy", "method": {"name": "r²SCAN+U+rVV10 (U = 1.7 eV on Mn and 2.5 eV on Fe)", "program": "dft", "known_error": "On oxides and halides with a U in our tests, it missed measured formation enthalpies by 0.03 eV per atom and volumes by 2% on average. Its competing phases and elements may have used any of our builds. Put on one zero, their energies agreed within 0.13 meV per atom in nine of ten, but about one magnetic run in fifty ended in another state."}, "notes": ["A learned potential took the relaxation's first steps, and DFT finished it. No distortion of lower symmetry was looked for, except any that an order of spins or orbitals brings, so the crystal may be unstable against one.", "The hull is built from a list of measured and predicted phases of these elements, in the same method. Most of those were relaxed by a learned potential and then loosely by DFT, which in a few left the potential's cell as it was.", "The energies of the metals with a U, and of O₂, F₂ and Cl₂, each have a shift that is fitted to measured formation enthalpies.", "A label such as Cl1 counts that element's sites, in the structure's order.", "The formation energy is relative to bcc Rb, Mn's fitted energy, Fe's fitted energy and Cl₂'s fitted energy.", "Our list of phases has no other structure of this formula, so none was compared.", "Its gap is called direct or indirect in the zone of the magnetic cell, which is twice as large as the crystal's primitive cell and folds its bands.", "In our tests on five chlorides and bromides, the gap in r²SCAN with a U was up to 1.5 eV too narrow.", "r²SCAN+U+rVV10 can choose the wrong magnetic order, or give one to a crystal that really has none."], "caution": "Some of these results are doubtful; see the notes after them.", "structure": {"cell": {"a": 8.542, "b": 11.654, "c": 9.164, "beta": 110.47}, "sites": [["Rb", "4e", 0, 0.3452, 0.25], ["Mn", "4a", 0, 0, 0], ["Fe", "4e", 0, 0.6847, 0.25], ["Cl", "4e", 0, 0.0698, 0.25], ["Cl", "8f", 0.1091, 0.2008, 0.6016], ["Cl", "8f", 0.1886, 0.4269, 0.945]], "relaxed_in": "r²SCAN+U+rVV10 (U = 1.7 eV on Mn and 2.5 eV on Fe)", "before_relaxation": {"source": "a calculated one from the Alexandria database", "space_group": "C2/c", "cell": {"a": 8.842, "b": 11.842, "c": 9.282, "beta": 112.03}, "sites": [["Rb", "4e", 0, 0.3413, 0.25], ["Mn", "4a", 0, 0, 0], ["Fe", "4e", 0, 0.6881, 0.25], ["Cl", "4e", 0, 0.0647, 0.25], ["Cl", "8f", 0.104, 0.1997, 0.6053], ["Cl", "8f", 0.1908, 0.426, 0.9296]]}}, "values": {"formation_energy_eV_per_atom": -1.617, "energy_above_hull_meV_per_atom": 48, "band_gap_eV": 2.86, "gap_is_direct": true, "least_direct_gap_eV": 2.86, "density_g_per_cm3": 2.9, "volume_Å3_per_atom": 26.71, "magnetic_order": "antiferromagnetic", "kind_of_order_is_decided_in_this_method": true, "net_moment_μB_per_formula_unit": 0.0, "dimensions_of_bonding": 3, "is_polar": false, "nearest_neighbours_Å": {"Fe–Cl": 2.32, "Mn–Cl": 2.43, "Rb–Cl": 3.18}, "neighbours": {"Rb": "9 Cl at 3.18 to 3.80 Å", "Mn": "6 Cl (2 at 2.43, 2 at 2.57 and 2 at 2.67 Å) [MnCl₆ octahedron, angles 85 to 95°]", "Fe": "4 Cl (2 at 2.32 and 2 at 2.34 Å) [FeCl₄ tetrahedron, angles 101 to 117°]", "Cl1": "2 Mn at 2.43 Å (141° apart) and 1 Rb at 3.21 Å", "Cl2": "1 Fe at 2.32 Å, 1 Mn at 2.57 Å (Fe–Cl–Mn 125°) and 2 Rb at 3.18 and 3.46 Å", "Cl3": "1 Fe at 2.34 Å, 1 Mn at 2.67 Å (Fe–Cl–Mn 134°) and 2 Rb at 3.29 and 3.80 Å"}, "shortest_distances_of_other_pairs_Å": {"Rb–Fe": 3.96}, "lowest_mixture_of_other_formulas": [{"formula": "RbMnCl3", "space_group": "P6_3/mmc", "share_of_atoms": 0.625, "formation_energy_eV_per_atom": -1.933, "structure_is_from": "the Materials Project"}, {"formula": "FeCl2", "space_group": "C2/m", "share_of_atoms": 0.375, "formation_energy_eV_per_atom": -1.217, "structure_is_from": "the Materials Project"}], "energy_above_that_mixture_meV_per_atom": 48}, "notes_on_the_results": {"notes": ["Through its 6 Cl, Mn shares corners with 2 Mn (Mn–Cl–Mn 141°) and 4 Fe. Through its 4 Cl, Fe shares corners with 4 Mn. That count leaves out Rb.", "Occupations of the d shells' natural orbitals, out of 1 for each spin, with U = 2.5 eV on Fe and 1.7 eV on Mn: Mn, majority 1.00 × 3, 0.99 × 2 and minority 0.11, 0.07, 0.03 × 2, 0.02; Fe, majority 1.00 × 3, 0.99 × 2 and minority 0.99, 0.11, 0.09, 0.06, 0.05.", "The electrons with a U may settle in several states, and this is the lowest that a search found in this cell."]}, "run_times": {"relaxation_and_ground_state": ["The learned potential PET-OMat, first guess at the structure, which DFT may not use (16 atoms): 7 s on 4 vCPUs (Intel Xeon).", "r²SCAN+U+rVV10 single point, 17 runs (spin-polarised): from 8 s (16 atoms, 24 k-points, light settings) to 75 s (32 atoms, 48 k-points) on 16 vCPUs (Intel Xeon), summing to 6.6 min.", "r²SCAN+U+rVV10 single point, 4 runs (16 atoms, 24 k-points, spin-polarised): from 24 s to 57 s (both of those: light settings) on 4 vCPUs (Intel Xeon), summing to 2.2 min.", "r²SCAN+U+rVV10 search for the lowest filling of the orbitals (16 atoms, 9 k-points, spin-polarised, light settings): 1.7 min on 4 vCPUs (Intel Xeon).", "r²SCAN+U+rVV10 search for the lowest filling of the orbitals (32 atoms, 4 k-points, spin-polarised, light settings): 29 s on 16 vCPUs (Intel Xeon).", "r²SCAN+U+rVV10 relaxation (16 atoms, 24 k-points, spin-polarised, 5 steps): 18 s on 16 vCPUs (Intel Xeon).", "r²SCAN+U+rVV10 single point with band energies, 2 runs (32 atoms, 48 k-points, spin-polarised): 2.1 min (bands at 31 k-points) and 2.8 min (bands at 68 k-points) on 16 vCPUs (Intel Xeon).", "Together these used 3.5 vCPU-hours."]}}